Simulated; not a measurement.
{"molecule": "PtCl2(cod)", "what": "How dichloro(1,5-cyclooctadiene)platinum ionises, takes up an electron and breaks into ions, in the gas", "formula": "C8H12Cl2Pt", "ligands": {"cod": "1,5-cyclooctadiene"}, "about": "Each species is calculated as one molecule in vacuum, in its lowest form found. Molecules are chosen to fill series, and some have never been made.", "series": ["The ions of MCl2(cod), in the gas", "The ions of PtCl2L (L neutral), in the gas", "Ions by the loss of Cl from MCl2(cod), in the gas", "Ions by the loss of Cl from PtCl2L (L neutral), in the gas", "Ions by the loss of cod from MCl2(cod), in the gas", "Ions by the loss of L from PtCl2L (L neutral), in the gas"], "method": {"program": "PySCF 2.15.1, with density fitting. Our own code converges most of its orbitals, by direct minimisation, moves the atoms, and does some of its sums in a faster order.", "structures": "Relaxed in ωB97X-D3(BJ) and def2-TZVP (def2-SVP on C and H past 12 atoms), with core potentials beyond Kr, and with diffuse s and p functions for an anion. Differences of its forces gave the harmonic vibrations. Hirshfeld's charges and spins rest on spherical, spin-restricted Hartree–Fock atoms in their ground configurations, with fractional fillings.", "search": "A neutral's shapes, conformers and spins were searched with the learned potential OrbMol-v2, and then with DFT. Each ion was relaxed in its likely spins, first in def2-SVP, from the neutral's structure, from forms that the potential proposed and, with up to 8 atoms, from stretched and bent ones. It's the lowest form that any start reached, even if its bonds changed. Other isomers weren't searched for, and may lie lower.", "energies": "Differences of single points on those structures, with all electrons and scalar relativity (X2C), in x2c-TZVPPall with diffuse s, p and d functions (on H, x2c-TZVPall with a diffuse s). Each electronic state is the lowest found in ωB97X-D3(BJ), and the other methods start from it. Open shells are unrestricted, and so is a singlet where that was found to lower it. The main method is ωB97M-V, whose VV10 term is added after convergence, and B2GP-PLYP is a double hybrid. Each species has the spin that is lowest in ωB97M-V, unless all three other functionals put another lower. PBE0, and r²SCAN more so, tend to spread a hole or an extra electron too widely, which makes such ions too stable. An anion counts only if it holds its electron, in ωB97M-V and at its own structure, since the energy of one that doesn't depends on the basis.", "shared_terms": "Every method's value includes the same spin–orbit shift, from two-component X2C with Boettger's screening, in a split-valence basis, with 30% exact and 70% non-collinear Slater exchange, whose spin part is scaled where a transition metal's spin would otherwise change. In tests that scaling itself lowered a state by up to 0.14 eV (2% of an ionisation energy), and which states had it isn't recorded. The shift can also miss much of a degenerate level's lowering, which matters most in small radicals of heavy metals. Adiabatic values and thresholds are for 0 K, with the same unscaled zero-point energies. Vertical ones have none. An affinity is positive where the anion lies below the neutral.", "neutrals_whose_search_was_refined_in_PBE0-D3(BJ)_in_dft": ["PtCl2(cod)", "PtCl(cod)", "PtCl2", "cod"]}, "checks_against_measurements": ["On 24 measured vertical ionisation energies of transition metals' compounds (d⁰ and d¹⁰ halides and oxides, metallocenes and two carbonyls), ωB97M-V is off by a mean of 0.22 eV (2.3%), which passes the limit of 5% that was set beforehand, as do its trends. It had no case like this one, so this counts as unchecked.", "On 23 measured adiabatic ionisation energies of transition metals' compounds (small oxides, carbonyls, Cp compounds and three monofluorides), ωB97M-V is off by a mean of 0.22 eV (2.9%), which passes the limit of 5% that was set beforehand, as do its trends. It had no case like this one, so this counts as unchecked.", "On 36 measured adiabatic electron affinities of transition metals' compounds (mostly oxides and carbonyls, with only two halides), ωB97M-V is off by a mean of 0.20 eV (9.8%), which passes the limit of 12% that was set beforehand, as do its trends. It had no case like this one, so this counts as unchecked.", "On 14 measured vertical detachment energies (two thirds of them of metal halides' closed-shell anions), ωB97M-V is off by a mean of 0.13 eV (2.7%), but that is too few to judge. It gave no value for 1 more. Its mean signed error is -2.0%, and its largest is 0.22 eV. Its differences between related molecules are 17% off, and 5 of the 5 that are clearly not zero have the right sign. The other methods' mean errors are PBE0-D3(BJ) 11.1% on 14, r²SCAN-D4 15.0% on 14, B2GP-PLYP-D3(BJ) 5.4% on 14, CCSD(T) 1.2% on 14.", "On 16 measured thresholds of dissociative ionisation (of halomethanes, three hydrides and three carbonyls), ωB97M-V is off by a mean of 0.25 eV (2.1%), which passes the limit of 3% that was set beforehand, as do its trends. It had no case like this one, so this counts as unchecked.", "Vertical affinities and the other thresholds have no check of their own."], "check_of_the_search": "120 of these molecules, of up to 25 atoms, were drawn at random and calculated again from other starts, with twice the search. Of 63 main-group ones, 59 kept their ionisation energies and adiabatic affinity within 0.05 eV (about 0.5% of an ionisation energy), and in 1 a value changed by over 0.2 eV or only one search found the ion. Of 57 with a transition metal, 54 kept their ionisation energies and adiabatic affinity within 0.05 eV (about 0.5% of an ionisation energy), and in none a value changed by over 0.2 eV or only one search found the ion.", "check_in_a_second_code": "Psi4 1.11 repeated ωB97M-V's single points for 56 small molecules drawn at random, from its own first guess and with no search for the electronic state. Of 99 adiabatic ionisation energies and affinities, 88 agree within 0.02 eV (about 0.2% of an ionisation energy, or 1% of an affinity), and 9 differ by over 0.1 eV. In 8 of those Psi4's total energies are the higher, as they would be if it stopped in a higher state. The median difference is 0.3 meV. ", "doubts": ["Some of these results are doubtful; see the notes after them."], "ionisation": {"vertical_ionisation_energy": {"eV": {"ωB97M-V": 9.01, "PBE0-D3(BJ)": 8.72, "r²SCAN-D4": 8.53, "B2GP-PLYP-D3(BJ)": 8.83}, "agreement": "They agree on its sign, and span 0.48 eV (5% of ωB97M-V's).", "of_which_eV": {"spin–orbit": -0.11}}, "adiabatic_ionisation_energy": {"eV": {"ωB97M-V": 8.85, "PBE0-D3(BJ)": 8.65, "r²SCAN-D4": 8.62, "B2GP-PLYP-D3(BJ)": 8.83}, "agreement": "They agree on its sign, and span 0.23 eV (3% of ωB97M-V's).", "of_which_eV": {"zero-point": -0.01, "spin–orbit": 0.01}}, "the_ion's_relaxation_from_the_neutral's_structure_in_ωB97M-V_eV": -0.28, "the_orbital_that_is_emptied_in_ωB97M-V": {"percent_on": {"Cl 3p": 61, "Pt 5d": 32, "C 2p": 4}, "rms_radius_Å": 2.0, "without_that_electron_it_is_a": "doublet"}}, "attachment": {"vertical_electron_affinity": {"eV": {"ωB97M-V": 0.38, "PBE0-D3(BJ)": 0.39, "r²SCAN-D4": 0.43, "B2GP-PLYP-D3(BJ)": 0.39}, "agreement": "They agree on its sign, and span 0.05 eV (13% of ωB97M-V's).", "of_which_eV": {"spin–orbit": 0.09}}, "adiabatic_electron_affinity": {"eV": {"ωB97M-V": 1.22, "PBE0-D3(BJ)": 1.15, "r²SCAN-D4": 1.18, "B2GP-PLYP-D3(BJ)": 1.15}, "agreement": "They agree on its sign, and span 0.07 eV (6% of ωB97M-V's).", "of_which_eV": {"zero-point": 0.11, "spin–orbit": 0.02}}, "anion's_vertical_detachment_energy": {"eV": {"ωB97M-V": 1.98, "PBE0-D3(BJ)": 1.9, "r²SCAN-D4": 1.85, "B2GP-PLYP-D3(BJ)": 1.89}, "agreement": "They agree on its sign, and span 0.13 eV (7% of ωB97M-V's).", "of_which_eV": {"spin–orbit": -0.01}}, "the_ion's_relaxation_from_the_neutral's_structure_in_ωB97M-V_eV": -0.8, "the_extra_electron's_orbital_in_the_relaxed_anion_in_ωB97M-V": {"percent_on": {"C 2p": 41, "Pt 5d": 34, "Cl 3p": 15, "beyond the free atoms' filled and partly filled shells": 4}, "rms_radius_Å": 2.2, "without_that_electron_it_is_a": "singlet"}}, "breaking": {"a_threshold_is": "The least energy that an electron has to bring, for two parts at rest in their lowest forms. An ion can appear later than that, since no barrier or rate of breaking is calculated, and attachment happens only at the molecule's resonances, which aren't calculated either. A negative threshold means that the step gives out energy. To break a bond into neutrals or an ion pair, an electron usually has to excite the molecule first, which can take several eV more than the energy given. Only the breaks that are listed were calculated, and another, such as one within a ligand or the loss of H2 or HX, may need less.", "breaks": [{"parts": [{"species": "PtCl(cod)", "name": "chloro(1,5-cyclooctadiene)platinum", "spins": {"PtCl(cod)": "doublet", "PtCl(cod)⁺": "singlet", "PtCl(cod)⁻": "singlet"}, "in_ωB97M-V_eV": {"adiabatic ionisation energy": 6.76, "adiabatic electron affinity, to PtCl(cod)⁻ (rearranged)": 1.77}, "notes": ["PtCl(cod)⁻ has 2 stretched or broken Pt–C bonds (3.19, 3.45 Å).", "In the search's def2-SVP, the lowest form with the neutral's bonds is a triplet 1.9 eV higher, which may not be a minimum."]}, {"species": "Cl", "name": "chlorine atom", "spins": {"Cl": "doublet", "Cl⁺": "triplet", "Cl⁻": "singlet"}, "in_ωB97M-V_eV": {"adiabatic ionisation energy": 12.99, "adiabatic electron affinity": 3.59}}], "thresholds": [{"bond dissociation energy at 0 K": "PtCl2(cod) → PtCl(cod) + Cl", "eV": {"ωB97M-V": 3.63, "PBE0-D3(BJ)": 3.67, "r²SCAN-D4": 3.74, "B2GP-PLYP-D3(BJ)": 3.71}, "agreement": "They agree on its sign, and span 0.11 eV (3% of ωB97M-V's).", "of_which_eV": {"zero-point": -0.1, "spin–orbit": -0.03}}, {"dissociative ionisation": "e⁻ + PtCl2(cod) → PtCl(cod)⁺ + Cl + 2 e⁻", "eV": {"ωB97M-V": 10.39, "PBE0-D3(BJ)": 10.31, "r²SCAN-D4": 10.37, "B2GP-PLYP-D3(BJ)": 10.32}, "agreement": "They agree on its sign, and span 0.08 eV (1% of ωB97M-V's).", "of_which_eV": {"zero-point": -0.05, "spin–orbit": -0.03}, "dissociation_energy_of_PtCl2(cod)⁺_into_these_in_ωB97M-V_eV": 1.54}, {"dissociative ionisation": "e⁻ + PtCl2(cod) → PtCl(cod) + Cl⁺ + 2 e⁻", "eV": {"ωB97M-V": 16.61, "PBE0-D3(BJ)": 16.65, "r²SCAN-D4": 16.76, "B2GP-PLYP-D3(BJ)": 16.6}, "agreement": "They agree on its sign, and span 0.16 eV (1% of ωB97M-V's).", "of_which_eV": {"zero-point": -0.1, "spin–orbit": 0.0}, "dissociation_energy_of_PtCl2(cod)⁺_into_these_in_ωB97M-V_eV": 7.77}, {"dissociative attachment": "e⁻ + PtCl2(cod) → PtCl(cod)⁻ (rearranged) + Cl", "eV": {"ωB97M-V": 1.86, "PBE0-D3(BJ)": 1.98, "r²SCAN-D4": 2.07, "B2GP-PLYP-D3(BJ)": 1.8}, "agreement": "They agree on its sign, and span 0.27 eV (15% of ωB97M-V's).", "of_which_eV": {"zero-point": -0.15, "spin–orbit": 0.06}, "dissociation_energy_of_PtCl2(cod)⁻_into_these_in_ωB97M-V_eV": 3.08}, {"dissociative attachment": "e⁻ + PtCl2(cod) → PtCl(cod) + Cl⁻", "eV": {"ωB97M-V": 0.04, "PBE0-D3(BJ)": 0.15, "r²SCAN-D4": 0.16, "B2GP-PLYP-D3(BJ)": 0.2}, "agreement": "They leave its sign open, as one is within 0.05 eV of zero, and span 0.16 eV.", "of_which_eV": {"zero-point": -0.1, "spin–orbit": 0.01}, "dissociation_energy_of_PtCl2(cod)⁻_into_these_in_ωB97M-V_eV": 1.26}, {"ion pair": "e⁻ + PtCl2(cod) → PtCl(cod)⁺ + Cl⁻ + e⁻", "eV": {"ωB97M-V": 6.8, "PBE0-D3(BJ)": 6.79, "r²SCAN-D4": 6.8, "B2GP-PLYP-D3(BJ)": 6.82}, "agreement": "They agree on its sign, and span 0.03 eV (0% of ωB97M-V's).", "of_which_eV": {"zero-point": -0.05, "spin–orbit": 0.01}}]}, {"parts": [{"species": "PtCl2", "name": "platinum dichloride", "spins": {"PtCl2": "triplet", "PtCl2⁺": "quartet", "PtCl2⁻": "doublet"}, "in_ωB97M-V_eV": {"adiabatic ionisation energy": 10.56, "adiabatic electron affinity": 3.62}}, {"species": "cod", "name": "1,5-cyclooctadiene", "spins": {"cod": "singlet", "cod⁺": "doublet"}, "in_ωB97M-V_eV": {"adiabatic ionisation energy": 8.54}, "notes": ["No form of cod⁻ was found that holds its electron and lies less than 1 eV above cod, in ωB97X-D3(BJ) and without zero-point energy."]}], "thresholds": [{"bond dissociation energy at 0 K": "PtCl2(cod) → PtCl2 + cod", "eV": {"ωB97M-V": 3.33, "PBE0-D3(BJ)": 3.43, "r²SCAN-D4": 3.38, "B2GP-PLYP-D3(BJ)": 3.78}, "agreement": "They agree on its sign, and span 0.45 eV (14% of ωB97M-V's).", "of_which_eV": {"zero-point": -0.12, "spin–orbit": -0.1}}, {"dissociative ionisation": "e⁻ + PtCl2(cod) → PtCl2⁺ + cod + 2 e⁻", "eV": {"ωB97M-V": 13.89, "PBE0-D3(BJ)": 13.82, "r²SCAN-D4": 13.82, "B2GP-PLYP-D3(BJ)": 14.19}, "agreement": "They agree on its sign, and span 0.37 eV (3% of ωB97M-V's).", "of_which_eV": {"zero-point": -0.11, "spin–orbit": -0.06}, "dissociation_energy_of_PtCl2(cod)⁺_into_these_in_ωB97M-V_eV": 5.05}, {"dissociative ionisation": "e⁻ + PtCl2(cod) → PtCl2 + cod⁺ + 2 e⁻", "eV": {"ωB97M-V": 11.87, "PBE0-D3(BJ)": 11.77, "r²SCAN-D4": 11.62, "B2GP-PLYP-D3(BJ)": 12.3}, "agreement": "They agree on its sign, and span 0.68 eV (6% of ωB97M-V's).", "of_which_eV": {"zero-point": -0.18, "spin–orbit": -0.1}, "dissociation_energy_of_PtCl2(cod)⁺_into_these_in_ωB97M-V_eV": 3.02}, {"dissociative attachment": "e⁻ + PtCl2(cod) → PtCl2⁻ + cod", "eV": {"ωB97M-V": -0.29, "PBE0-D3(BJ)": 0.02, "r²SCAN-D4": 0.15, "B2GP-PLYP-D3(BJ)": 0.2}, "agreement": "They disagree on its sign, and span 0.49 eV (169% of ωB97M-V's).", "of_which_eV": {"zero-point": -0.13, "spin–orbit": -0.16}, "dissociation_energy_of_PtCl2(cod)⁻_into_these_in_ωB97M-V_eV": 0.93}, {"ion pair": "e⁻ + PtCl2(cod) → PtCl2⁻ + cod⁺ + e⁻", "eV": {"ωB97M-V": 8.25, "PBE0-D3(BJ)": 8.36, "r²SCAN-D4": 8.39, "B2GP-PLYP-D3(BJ)": 8.72}, "agreement": "They agree on its sign, and span 0.47 eV (6% of ωB97M-V's).", "of_which_eV": {"zero-point": -0.19, "spin–orbit": -0.16}}]}], "notes": ["In ωB97M-V the lowest dissociative ionisation here is e⁻ + PtCl2(cod) → PtCl(cod)⁺ + Cl + 2 e⁻, at 10.39 eV. It's the lowest in the other methods too.", "In ωB97M-V the lowest dissociative attachment here is e⁻ + PtCl2(cod) → PtCl2⁻ + cod, at -0.29 eV. It's the lowest in the other methods too."]}, "structures": [{"species": "PtCl2(cod)", "spin": "singlet", "in_ωB97X-D3(BJ)": {"parts": [{"part": "Pt", "count": 1, "Hirshfeld_charge_e": 0.42}, {"part": "Cl", "count": 2, "distances_Å": {"Pt–Cl": 2.289}, "Hirshfeld_charge_e": -0.32}, {"part": "cod", "count": 1, "distances_Å": {"Pt–C": [2.148, 2.148, 2.162, 2.162]}, "Hirshfeld_charge_e": 0.2}], "angles_degrees": {"Cl–Pt–Cl": [91], "Cl–Pt–cod": [134, 135]}, "zero_point_energy_eV": 5.143, "atoms_Å": "Pt 0.000 0.000 0.000; Cl 1.670 1.531 0.329; Cl -1.591 1.636 0.185; C 0.579 -2.572 1.411; C -0.843 -2.819 0.877; C -1.469 -1.558 0.297; C -1.426 -1.209 -1.059; C -0.693 -1.960 -2.149; C 0.709 -2.433 -1.731; C 1.393 -1.454 -0.788; C 1.356 -1.551 0.609; H 0.516 -2.193 2.442; H 1.150 -3.516 1.462; H -1.479 -3.181 1.697; H -0.848 -3.612 0.116; H -2.247 -1.075 0.897; H -2.184 -0.498 -1.403; H -1.310 -2.810 -2.493; H -0.603 -1.277 -3.007; H 0.669 -3.426 -1.261; H 1.334 -2.548 -2.629; H 2.199 -0.846 -1.209; H 2.146 -1.025 1.155"}}, {"species": "PtCl2(cod)⁺", "spin": "doublet", "⟨S²⟩_in_ωB97M-V": 0.75, "starts_relaxed": {"by the learned potential": 26, "by DFT": 3}, "in_ωB97X-D3(BJ)": {"parts": [{"part": "Pt", "count": 1, "Hirshfeld_charge_e": 0.44, "Hirshfeld_spin": 0.0}, {"part": "Cl", "count": 2, "distances_Å": {"Pt–Cl": 2.318}, "Hirshfeld_charge_e": 0.0, "Hirshfeld_spin": 0.49}, {"part": "cod", "count": 1, "distances_Å": {"Pt–C": [2.155, 2.155, 2.167, 2.167]}, "Hirshfeld_charge_e": 0.57, "Hirshfeld_spin": 0.02}], "angles_degrees": {"Cl–Pt–Cl": [67], "Cl–Pt–cod": [146]}, "zero_point_energy_eV": 5.135, "atoms_Å": "Pt 0.000 0.000 0.000; Cl 1.571 1.460 0.878; Cl -0.620 2.222 -0.222; C -0.430 -1.892 -2.279; C 0.531 -2.693 -1.385; C 1.094 -1.854 -0.249; C 0.556 -1.800 1.046; C -0.710 -2.480 1.514; C -1.859 -2.397 0.495; C -1.859 -1.081 -0.266; C -1.253 -0.880 -1.517; H 0.144 -1.343 -3.041; H -1.110 -2.563 -2.833; H 1.371 -3.056 -1.995; H 0.046 -3.587 -0.971; H 2.134 -1.526 -0.359; H 1.225 -1.456 1.845; H -0.480 -3.529 1.769; H -1.014 -1.998 2.455; H -1.825 -3.230 -0.220; H -2.817 -2.488 1.026; H -2.623 -0.351 0.028; H -1.609 -0.026 -2.106"}}, {"species": "PtCl2(cod)⁻", "spin": "doublet", "⟨S²⟩_in_ωB97M-V": 0.76, "starts_relaxed": {"by the learned potential": 22, "by DFT": 3}, "in_ωB97X-D3(BJ)": {"parts": [{"part": "Pt", "count": 1, "Hirshfeld_charge_e": 0.37, "Hirshfeld_spin": 0.49}, {"part": "Cl", "count": 2, "distances_Å": {"Pt–Cl": 2.426}, "Hirshfeld_charge_e": -0.48, "Hirshfeld_spin": 0.07}, {"part": "cod", "count": 1, "distances_Å": {"Pt–C": [2.112, 2.112, 2.191, 2.191]}, "Hirshfeld_charge_e": -0.4, "Hirshfeld_spin": 0.38}], "angles_degrees": {"Cl–Pt–Cl": [94], "Cl–Pt–cod": [133]}, "zero_point_energy_eV": 5.034, "atoms_Å": "Pt 0.000 0.000 0.000; Cl 1.613 1.723 -0.561; Cl -1.528 1.543 1.082; C 0.490 -2.621 1.441; C -0.910 -2.801 0.819; C -1.462 -1.510 0.211; C -1.405 -1.203 -1.174; C -0.613 -2.004 -2.189; C 0.772 -2.442 -1.668; C 1.384 -1.440 -0.688; C 1.331 -1.582 0.724; H 0.377 -2.287 2.485; H 1.015 -3.597 1.483; H -1.607 -3.150 1.599; H -0.898 -3.596 0.057; H -2.284 -1.049 0.768; H -2.177 -0.539 -1.578; H -1.186 -2.889 -2.532; H -0.474 -1.364 -3.075; H 0.713 -3.436 -1.197; H 1.456 -2.562 -2.524; H 2.233 -0.869 -1.077; H 2.133 -1.120 1.310"}}], "notes_on_the_results": {"doubts": ["ωB97M-V lies 0.31 eV outside the other functionals' range for e⁻ + PtCl2(cod) → PtCl2⁻ + cod, so the main value is unsure. In smaller compounds of transition metals where it did so, CCSD(T) usually lay towards the others."]}, "run_times": ["ωB97X-D3(BJ) relaxations of a neutral species, with its vibrations, and its single points in four functionals and with spin–orbit coupling, and its ions at that structure, its Hartree–Fock orbitals and its dipole in small fields, in PySCF, 2 runs (22 to 23 atoms): 1,575 to 2,446 s each on 16 vCPUs (AMD EPYC).", "search over the ions' shapes, conformers and spins, with the learned potential OrbMol-v2, 4 runs (3 to 23 atoms): 13 to 127 s each on 4 vCPUs (AMD EPYC, Intel Xeon).", "ωB97X-D3(BJ) relaxations of a cation, with its vibrations, and its single points in four functionals and with spin–orbit coupling, in PySCF, 2 runs (22 to 23 atoms): 1,035 to 1,915 s each on 16 vCPUs (AMD EPYC).", "ωB97X-D3(BJ) relaxations of an anion, with its vibrations, and its single points in four functionals and with spin–orbit coupling, in PySCF, 2 runs (22 to 23 atoms): 1,436 to 3,221 s each on 16 vCPUs (AMD EPYC, Intel Xeon).", "ωB97X-D3(BJ) relaxations of a neutral species, with its vibrations, and its single points in four functionals and with spin–orbit coupling, and its ions at that structure, its Hartree–Fock orbitals and its dipole in small fields, in PySCF, 2 runs (1 to 3 atoms): 20 to 477 s each on 4 vCPUs (AMD EPYC).", "ωB97X-D3(BJ) relaxations of a cation, with its vibrations, and its single points in four functionals and with spin–orbit coupling, in PySCF, 2 runs (1 to 3 atoms): 14 to 409 s each on 4 vCPUs (AMD EPYC, Intel Xeon).", "ωB97X-D3(BJ) relaxations of an anion, with its vibrations, and its single points in four functionals and with spin–orbit coupling, in PySCF, 2 runs (1 to 3 atoms): 13 to 455 s each on 4 vCPUs (AMD EPYC, Intel Xeon).", "ωB97X-D3(BJ) relaxations of a neutral species, with its vibrations, and its single points in four functionals and with spin–orbit coupling, and its ions at that structure, its Hartree–Fock orbitals and its dipole in small fields, in PySCF (20 atoms): 596 s on 8 vCPUs (AMD EPYC).", "ωB97X-D3(BJ) relaxations of a cation, with its vibrations, and its single points in four functionals and with spin–orbit coupling, in PySCF (20 atoms): 1,053 s on 8 vCPUs (AMD EPYC).", "ωB97X-D3(BJ) relaxations of an anion, in PySCF (20 atoms): 167 s on 8 vCPUs (AMD EPYC)."]}